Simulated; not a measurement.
{"formula": "Ba2CuMgSb2F14", "space_group": "P-1", "property": "relaxed structure and formation energy", "method": {"name": "r²SCAN+U (U = 3 eV on Cu)", "program": "dft", "known_error": "On oxides, oxysalts and halides of mono- and divalent Cu in our tests, each left out of the fit of its elements' energies, it missed measured formation enthalpies by 0.02 eV per atom on average. Its competing phases and elements may have used any of our builds. Put on one zero, their energies agreed within 0.13 meV per atom in nine of ten, but about one magnetic run in fifty ended in another state."}, "notes": ["The values with spin–orbit coupling rest on a further run, with no atom moved and the spins started along c. All the others leave it out.", "The hull is built from a list of measured and predicted phases of these elements, in the same method. Most of those were relaxed by a learned potential and then loosely by DFT, which in a few left the potential's cell as it was.", "The energies of the metals with a U, and of O₂, F₂ and Cl₂, each have a shift that is fitted to measured formation enthalpies.", "A label such as Ba1 counts that element's sites, in the structure's order.", "Our list of phases has no other structure of this formula, so none was compared.", "The relaxed crystal is itself among the listed phases, one from the Materials Project.", "In our tests on five chlorides and bromides, the gap in r²SCAN with a U was up to 1.5 eV too narrow. We have tested no fluoride, whose gap may be several eV too narrow.", "r²SCAN+U can choose the wrong magnetic order, or give one to a crystal that really has none."], "caution": "Some of these results are doubtful; see the notes after them.", "values": {"formation_energy_eV_per_atom": -3.084, "energy_above_hull_meV_per_atom": 78, "band_gap_eV": 2.22, "gap_is_direct": true, "least_direct_gap_eV": 2.22, "density_g_per_cm3": 4.78, "volume_Å3_per_atom": 15.16, "magnetic_order": "ferromagnetic", "kind_of_order_is_decided_in_this_method": false, "net_moment_μB_per_formula_unit": 1.0, "formation_energy_with_spin_orbit_eV_per_atom": -3.079, "band_gap_with_spin_orbit_eV": 2.22, "dimensions_of_bonding": 3, "is_polar": false, "nearest_neighbours_Å": {"Cu–F": 1.86, "Mg–F": 1.91, "Sb–F": 2.01, "Ba–F": 2.49}, "neighbours": {"Ba1": "10 F at 2.61 to 3.13 Å", "Ba2": "9 F at 2.49 to 3.16 Å [1 more F at 3.71 Å]", "Cu1": "6 F (2 at 1.89, 2 at 1.95 and 2 at 2.42 Å) [CuF₆ octahedron, uneven bonds]", "Cu2": "6 F (2 at 1.86, 2 at 1.97 and 2 at 2.56 Å)", "Mg": "5 F at 1.91 to 2.08 Å", "Sb1": "7 F (6 at 2.02 to 2.51 and 1 at 2.83 Å)", "Sb2": "7 F at 2.01 to 2.80 Å", "F1, F8 and F9": "1 Mg at 1.91 to 1.93 Å, 1 Sb at 2.26 to 2.49 Å and 1 Ba at 2.61 to 2.78 Å", "F2": "1 Sb at 2.05 Å, 1 Cu at 2.42 Å (Sb–F–Cu 119°) and 2 Ba at 3.06 and 3.13 Å", "F3": "1 Cu at 1.95 Å, 1 Mg at 2.08 Å, 1 Ba at 2.64 Å and 1 Sb at 2.80 Å", "F4, F6 and F12": "1 Sb at 2.01 to 2.16 Å and 2 Ba at 2.68 to 2.94 Å", "F5": "1 Cu at 1.86 Å, 1 Ba at 2.49 Å and 1 Sb at 2.83 Å", "F7 and F11": "1 Cu at 1.89 to 1.97 Å, 1 Sb at 2.51 to 2.52 Å and 1 Ba at 2.67 to 2.69 Å", "F10": "1 Mg at 2.00 Å, 1 Sb at 2.11 Å and 1 Ba at 2.84 Å", "F13": "1 Sb at 2.02 Å, 1 Cu at 2.56 Å and 1 Ba at 2.84 Å", "F14": "1 Sb at 2.04 Å and 2 Ba at 2.76 and 3.16 Å"}, "shortest_distances_of_other_pairs_Å": {"Mg–Sb": 3.55, "Cu–Sb": 3.55, "Ba–Mg": 3.75, "Cu–Mg": 3.76, "Ba–Cu": 3.83, "Ba–Sb": 3.9}, "lowest_mixture_of_other_formulas": [{"formula": "BaSbF5", "space_group": "Pbcm", "share_of_atoms": 0.7, "formation_energy_eV_per_atom": -3.29, "structure_is_from": "the Materials Project"}, {"formula": "CuF2", "space_group": "P2_1/c", "share_of_atoms": 0.15, "formation_energy_eV_per_atom": -1.878, "structure_is_from": "the Materials Project"}, {"formula": "MgF2", "space_group": "P4_2/mnm", "share_of_atoms": 0.15, "formation_energy_eV_per_atom": -3.849, "structure_is_from": "the Materials Project"}], "energy_above_that_mixture_meV_per_atom": 78}, "structure": {"cell": {"a": 5.115, "b": 7.589, "c": 16.432, "alpha": 88.7, "beta": 88.82, "gamma": 72.03}, "sites": [["Ba", "2i", 0.2538, 0.3377, 0.1225], ["Ba", "2i", 0.3614, 0.3542, 0.6299], ["Cu", "1a", 0, 0, 0], ["Cu", "1b", 0, 0, 0.5], ["Mg", "2i", 0.0403, 0.002, 0.771], ["Sb", "2i", 0.3774, 0.2124, 0.3681], ["Sb", "2i", 0.4321, 0.2529, 0.8764], ["F", "2i", 0.0719, 0.2085, 0.2529], ["F", "2i", 0.093, 0.2773, 0.9492], ["F", "2i", 0.0835, 0.0445, 0.1114], ["F", "2i", 0.1808, 0.4897, 0.3908], ["F", "2i", 0.2159, 0.8967, 0.4106], ["F", "2i", 0.1437, 0.3562, 0.7916], ["F", "2i", 0.2201, 0.1693, 0.511], ["F", "2i", 0.295, 0.796, 0.2442], ["F", "2i", 0.2679, 0.0247, 0.6786], ["F", "2i", 0.3637, 1.0095, 0.8353], ["F", "2i", 0.3726, 0.8588, 0.9852], ["F", "2i", 0.3027, 0.5451, 0.903], ["F", "2i", 0.3193, 0.7208, 0.5761], ["F", "2i", 0.5037, 0.3356, 0.2696]], "relaxed_in": "r²SCAN+U (U = 3 eV on Cu)", "before_relaxation": {"source": "a calculated one from the Materials Project", "space_group": "P-1", "cell": {"a": 5.352, "b": 7.713, "c": 16.224, "alpha": 89.88, "beta": 89.33, "gamma": 70.38}, "sites": [["Ba", "2i", 0.2358, 0.354, 0.1272], ["Ba", "2i", 0.4094, 0.3518, 0.6274], ["Cu", "1a", 0, 0, 0], ["Cu", "1b", 0, 0, 0.5], ["Mg", "2i", 0.0498, 0.0011, 0.7526], ["Sb", "2i", 0.3456, 0.2266, 0.3752], ["Sb", "2i", 0.4323, 0.2257, 0.8769], ["F", "2i", 0.0624, 0.2125, 0.2616], ["F", "2i", 0.087, 0.3009, 0.951], ["F", "2i", 0.0936, 0.0605, 0.1081], ["F", "2i", 0.1163, 0.5018, 0.3959], ["F", "2i", 0.1627, 0.9359, 0.3935], ["F", "2i", 0.165, 0.348, 0.785], ["F", "2i", 0.2085, 0.1635, 0.5121], ["F", "2i", 0.2729, 0.7875, 0.2365], ["F", "2i", 0.3102, 0.0239, 0.67], ["F", "2i", 0.3453, 0.9783, 0.8287], ["F", "2i", 0.3669, 0.8419, 0.986], ["F", "2i", 0.3809, 0.5033, 0.8952], ["F", "2i", 0.388, 0.6968, 0.5518], ["F", "2i", 0.4915, 0.3541, 0.2824]]}}, "notes_on_the_results": {"notes": ["DFT reaches this structure both by itself and after a learned potential has taken the relaxation's first steps. No distortion of lower symmetry was looked for, except any that an order of spins or orbitals brings, so the crystal may be unstable against one.", "The lowest orders that were compared lie within 1 meV per magnetic atom of each other, so in this method the crystal would order only below about 10 K, if at all, unless other pairs of spins couple more strongly.", "The crystal's relaxation moved far from the starting structure.", "Through its 10 F, Ba1 shares a face with 1 Sb, edges with 1 Ba, 1 Cu, 1 Mg and 3 Sb, and corners with 4 Ba, 2 Cu, 1 Mg and 1 Sb. Through its 9 F, Ba2 shares a face with 1 Sb, edges with 2 Sb, and corners with 4 Ba, 3 Cu, 2 Mg and 2 Sb. Through its 6 F, Cu1 shares edges with 2 Ba and 2 Sb, and corners with 4 Ba, 2 Mg and 2 Sb. Through its 6 F, Cu2 shares edges with 2 Sb, and corners with 6 Ba and 2 Sb. Through its 5 F, Mg shares edges with 1 Ba and 1 Sb, and corners with 3 Ba, 1 Cu and 3 Sb. Through its 7 F, Sb1 shares a face with 1 Ba, edges with 2 Ba and 1 Cu, and corners with 2 Ba, 1 Cu and 2 Mg. Through its 7 F, Sb2 shares a face with 1 Ba, edges with 3 Ba, 1 Cu and 1 Mg, and corners with 1 Ba, 1 Cu and 1 Mg.", "The formation energy is relative to bcc Ba, Cu's fitted energy, hcp Mg, rhombohedral Sb and F₂'s fitted energy.", "The magnetic order is undecided, since the lowest states are too close to rank with confidence.", "Occupations of the d shells' natural orbitals, out of 1 for each spin, with U = 3 eV on Cu: Cu1, majority 1.00 × 2, 0.99 × 3 and minority 1.00 × 3, 0.99, 0.22; Cu2, majority 1.00 × 2, 0.99 × 2, 0.98 and minority 1.00 × 2, 0.99, 0.98, 0.23.", "The electrons with a U may settle in several states, and this is the lowest that a search found in this cell.", "The band gap is direct, at the zone-boundary point k = (0.5, 0.5, 0.5). Both edges of the gap belong to the minority spin. The conduction bands are as low at the zone-boundary point k = (0.5, 0, 0), to within 0.01 eV. Here k is in the reciprocal axes of the conventional cell."]}, "run_times": {"relaxation_and_ground_state": ["The learned potential PET-MAD, first guess at the structure, which DFT may not use (40 atoms): 17 s on 4 vCPUs (Intel Xeon).", "r²SCAN+U single point, 32 runs: from 7 s (40 atoms, 12 k-points, light settings) to 7.5 min (160 atoms, 24 k-points, spin-polarised) on 16 vCPUs, summing to 27 min.", "r²SCAN+U search for the lowest filling of the orbitals, 3 runs (40 atoms, 6 k-points, spin-polarised, light settings): 13 to 67 s each on 16 vCPUs (AMD EPYC), summing to 1.9 min.", "r²SCAN+U relaxation, 2 runs (40 atoms, spin-polarised): 1.7 min (12 k-points, 13 steps) and 1.8 min (36 k-points, 10 steps) on 16 vCPUs.", "r²SCAN+U single point with band energies, 3 runs (40 atoms, spin-polarised): from 20 s (12 k-points, bands at 18 k-points) to 1.8 min (96 k-points, bands at 70 k-points) on 16 vCPUs (AMD EPYC), summing to 3.5 min.", "r²SCAN+U+SOC single point with band energies (40 atoms, 12 k-points, bands at 18 k-points): 56 s on 16 vCPUs (AMD EPYC).", "Together these used 9.7 vCPU-hours."]}}